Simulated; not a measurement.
{"formula": "AgPtF6", "space_group": "P-1", "property": "surface energy and band edges", "of": {"face": "(1 1 2)", "termination": "F, with F at 0.11 Å and 4 F at 1.15 Å beneath it as cut"}, "method": {"name": "r²SCAN on a slab, with HSE06 for the band edges that are marked so", "program": "dft", "known_error": "Magnets with a gap are untested, and on ten faces of other crystals ionisation energies were on average 0.8 eV too low in r²SCAN and 0.4 eV off in HSE06, and up to 1.7 and 1.1 too low."}, "notes": ["The slab was started in the crystal's magnetic order, and no other was tried at the face.", "The band edges given are the crystal's own.", "The surface stress is rough: in our test on one face of a metal, it went from 0.8 to 1.9 N/m with the mesh and the thickness.", "The moments are sizes, for each element's outermost atoms, however deep those lie. Each is within a sphere whose radius is about 0.4 of its atom's shortest bond, so a change in that bond at the face changes the value by that alone.", "The cut parts a slightly buckled plane of atoms, and a face that ends in the whole plane can have very different values.", "The cut breaks 6.8 Ag–F (2.16 to 2.23 Å) bonds per nm², for the two new faces together.", "The slab's atoms weren't shaken in DFT, so any distortion that orders the orbitals at the face may have been missed. In our tests with a U on six faces whose ions have a choice of orbitals, shaking lowered two surface energies, by 12 and 23%.", "The slab is bare and stoichiometric. A learned potential (PET-OMat) chose its cut and starting positions, from which r²SCAN relaxed it, with its middle held. A reconstruction may have been missed.", "The remaining notes are on the crystal's structure and ground state.", "The ground state's two gaps alone don't show whether spin–orbit coupling has inverted the bands.", "r²SCAN can choose the wrong magnetic order, or give one to a crystal that really has none."], "caution": "Some of these results are doubtful; see the notes after them.", "values": {"surface_energy_J_per_m2": 0.27, "ionisation_energy_eV": 8.31, "electron_affinity_eV": 7.98, "ionisation_energy_hse06_eV": 8.95, "electron_affinity_hse06_eV": 7.22, "work_function_eV": 8.32, "gap_at_face_eV": 0.0, "tensile_surface_stress_averaged_over_directions_N_per_m": 1.0, "outer_atoms_move_out_from_slab_middle_A": {"F": 0.04}, "moment_within_spheres_of_topmost_atoms_μB": {"Ag": 0.38}, "their_moment_within_spheres_in_the_crystal_μB": {"Ag": 0.49}}, "structure": {"cell": {"a": 5.009, "b": 5.062, "c": 10.194, "alpha": 77.09, "beta": 77.55, "gamma": 60.73}, "sites": [["Ag", "1a", 0, 0, 0], ["Ag", "1h", 0.5, 0.5, 0.5], ["Pt", "2i", 0.2013, 0.2867, 0.2497], ["F", "2i", 0.0796, 0.6653, 0.8677], ["F", "2i", 0.1356, 0.4332, 0.634], ["F", "2i", 0.1516, 0.9529, 0.3623], ["F", "2i", 0.2659, 0.6228, 0.1367], ["F", "2i", 0.4669, 0.9833, 0.8657], ["F", "2i", 0.49, 0.2275, 0.3667]], "relaxed_in": "r²SCAN", "starting_structure": "a calculated one from the Materials Cloud three-dimensional crystals database, as copied in the data set Massive Atomic Diversity", "slab": {"atoms": 80, "thickness_A": 18.5, "surface_cell": {"a": 5.09, "b": 11.59, "gamma": 90.0}}}, "ground_state": {"method": "r²SCAN", "program": "dft", "energy_above_hull_meV_per_atom": 0, "magnetic_order": "ferromagnetic"}, "notes_on_the_results": {"notes": ["The slab has next to no gap. That may be because its faces have states of their own, but also because its d or f electrons have filled other orbitals than in the crystal, so all its values are doubtful.", "HSE06 was run on a mesh that is coarse for a slab with no gap, so its band edges are less sure.", "HSE06 changes the step in potential across the face by 0.4 eV, far more than usual, so its band edges are less sure.", "The values leave out spin–orbit coupling, which takes the crystal's gap from 0.33 to 0.27 eV, and can move both band edges. If it inverts the bands, the real face may have states that cross the gap.", "The remaining notes are on the crystal's structure and ground state.", "Without a U, the gap in r²SCAN of a compound with moments on an open d shell can be several times too narrow."]}, "run_times": {"this_property": ["The learned potential PET-OMat, first guess at the structure, which DFT may not use (16 atoms): 12 s on 4 vCPUs (AMD EPYC).", "The learned potential PET-OMat, screening and relaxations of candidate slabs, 4 runs: from 2.9 min (at most 96 atoms, 1 face) to 16 min (at most 96 atoms, 15 faces) on 16 vCPUs (AMD EPYC), summing to 28 min.", "r²SCAN relaxation in a fixed cell, 9 runs (spin-polarised, cell with vacuum): from 72 s (48 atoms, 10 k-points, 6 steps) to 8.4 min (80 atoms, 32 k-points, 6 steps) on 16 vCPUs (AMD EPYC), summing to 34 min.", "r²SCAN single point, 12 runs (spin-polarised): from 35 s (48 atoms, 8 k-points, cell with vacuum) to 6.1 min (80 atoms, 55 k-points, cell with vacuum) on 16 vCPUs, summing to 32 min.", "r²SCAN single point with band energies, 4 runs (spin-polarised): from 15 s (16 atoms, 96 k-points, bands at 1 k-point) to 9.7 min (80 atoms, 55 k-points, bands at 22 k-points, cell with vacuum) on 16 vCPUs, summing to 23 min.", "r²SCAN single point with band energies (16 atoms, 32 k-points, bands at 1 k-point, spin-polarised): 14 s on 4 vCPUs (AMD EPYC).", "HSE06 single point with band energies (16 atoms, 32 k-points, bands at 7 k-points, spin-polarised): 45 s on 16 vCPUs (AMD EPYC).", "HSE06 single point, 3 runs (48 atoms, 8 k-points, spin-polarised, cell with vacuum): 5.2 to 7.2 min each on 16 vCPUs (AMD EPYC), summing to 18 min.", "Together these used 36 vCPU-hours.", "These runs were for 3 cuts of its faces together."]}}